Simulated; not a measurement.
{"formula": "CsNa2Be6(BO3)5", "space_group": "C2", "property": "band gap", "method": {"name": "HSE06, without phonons or spin–orbit coupling, but for the values that name the coupling", "program": "dft"}, "structure": {"cell": {"a": 13.872, "b": 4.418, "c": 10.848, "beta": 103.19}, "sites": [["Cs", "2a", 0, 0.0036, 0], ["Na", "4c", 0.1859, 0.4817, 0.5412], ["Be", "4c", 0.0125, 0.4754, 0.6346], ["Be", "4c", 0.1423, 0.975, 0.7017], ["Be", "4c", 0.2426, 0.4783, 0.0777], ["B", "2b", 0, 0.9692, 0.5], ["B", "4c", 0.1619, 0.4763, 0.8357], ["B", "4c", 0.1661, 0.4908, 0.2758], ["O", "2b", 0, 0.2784, 0.5], ["O", "4c", 0.0538, 0.8116, 0.6011], ["O", "4c", 0.0886, 0.4959, 0.3325], ["O", "4c", 0.1096, 0.3217, 0.7313], ["O", "4c", 0.1553, 0.4941, 0.1478], ["O", "4c", 0.1636, 0.7857, 0.8346], ["O", "4c", 0.2116, 0.3196, 0.9394], ["O", "4c", 0.2386, 0.9826, 0.6422]], "relaxed_in": "r²SCAN", "starting_structure": "a measured one from the Crystallography Open Database"}, "values": {"band_gap_eV": 6.19, "gap_type": "direct", "valence_top_at": "Γ", "conduction_bottom_at": "Γ", "least_direct_gap_eV": 6.19, "band_gap_with_spin_orbit_eV": 6.19}, "ground_state": {"method": "r²SCAN", "program": "dft", "energy_above_hull_meV_per_atom": 7, "band_gap_eV": 5.01, "magnetic_order": "none"}, "notes_on_the_results": {"notes": ["Spin–orbit coupling doesn't change the gap in r²SCAN on this structure, and so is taken not to change HSE06's."], "on_the_method": {"known_error": "In our tests on 19 crystals other than halides to which it gave over 6 eV, HSE06 missed the measured gap, mostly an edge of absorption, by 0.65 eV on average, and was usually too narrow."}}, "run_times": {"this_property": ["HSE06 single point with band energies (29 atoms, 25 k-points, bands at 6 k-points): 47 s on 16 vCPUs (AMD EPYC).", "r²SCAN+SOC single point with band energies (29 atoms, 30 k-points, with a search for the band edges over many further k-points): 84 s on 16 vCPUs (AMD EPYC).", "Together these used 35 vCPU-minutes.", "Of these, the runs added for a study of the band edges with spin–orbit coupling (methods run: r²SCAN+SOC) used 22 vCPU-minutes.", "A calculation may also rest on runs that weren't added for it."]}}